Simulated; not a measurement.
{"formula": "Ti3Ni4Zn2", "space_group": "P-3m1", "property": "plasma frequency and Fermi velocity", "method": {"name": "r²SCAN", "program": "The DFT code and BoltzTraP2 26.3.1", "known_error": "In our tests on 28 metals, its plasma frequencies missed the measured ones by 13% in the median and were mostly too high, most of all in the magnets Fe and FeSn, at 1.7 and 2.6 times the measured."}, "notes": ["BoltzTraP2 interpolated the bands from 1476 irreducible k-points. The sums over the Fermi surface are at 300 K, without spin–orbit coupling. The plasma frequency is Drude's, unscreened. All electrons are taken to have one mean free path λ, which isn't calculated. Correlations that make electrons heavier are left out."], "values": {"plasma_frequency_eV": 2.54, "rms_fermi_velocity_1e5_m_per_s": 2.17, "resistivity_times_mean_free_path_1e-16_ohm_m2": 18.0, "lowest_plasma_frequency_eV": 2.35, "highest_plasma_frequency_eV": 2.89, "resistivity_times_mean_free_path_along_best_axis_1e-16_ohm_m2": 14.8, "resistivity_times_mean_free_path_along_worst_axis_1e-16_ohm_m2": 20.1}, "structure": {"cell": {"a": 4.12, "c": 7.793}, "sites": [["Ti", "1a", 0, 0, 0], ["Ti", "2d", "1/3", "2/3", 0.4151], ["Ni", "2c", 0, 0, 0.3369], ["Ni", "2d", "1/3", "2/3", 0.0948], ["Zn", "2d", "1/3", "2/3", 0.7784]], "relaxed_in": "r²SCAN", "starting_structure": "a calculated one from the Alexandria database"}, "ground_state": {"method": "r²SCAN", "program": "dft", "energy_above_hull_meV_per_atom": 41, "magnetic_order": "none"}, "notes_on_the_results": {"notes": ["The plasma frequency is 2.35 eV in the ab plane and 2.89 along c, with a root mean square of 2.54. On their own k-mesh, these sums have 0.67 states per eV and atom at the Fermi level.", "The resistivity times λ is 20.1 × 10⁻¹⁶ Ω m² in the ab plane and 14.8 along c, with a harmonic mean of 18.0."]}, "run_times": {"this_property": ["r²SCAN single point with band energies (9 atoms, 450 k-points, bands at 84 k-points): 16 s on 4 vCPUs (AMD EPYC).", "r²SCAN single point with band energies, 7 runs (9 atoms, 450 k-points): from 8 s (bands at 214 k-points) to 19 s (bands at 738 k-points) on 16 vCPUs (AMD EPYC), summing to 1.7 min.", "BoltzTraP2, band interpolation and Boltzmann transport, 4 runs (9 atoms, 6 bands): from 4 s (84 irreducible k-points) to 14 s (1,476 irreducible k-points) on 4 vCPUs (AMD EPYC), summing to 27 s.", "Together these used 30 vCPU-minutes."]}}